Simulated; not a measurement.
{"formula": "Y1.25Lu0.75O3", "space_group": "Ia-3", "property": "random alloy", "of": {"alloy": "(Y1-xLux)2O3", "x": 0.375}, "method": {"name": "r²SCAN on a special quasirandom cell of 120 atoms, at 0 K and without the entropy of mixing; the gap is HSE06's without spin–orbit coupling, self-consistent on one k-point, plus what a dense mesh adds in the end members, and with degenerate band edges averaged", "program": "The DFT code, and icet 4.0 for the arrangement", "known_error": "In our tests on crystals other than halides to which it gave 4 to 6 eV, HSE06 missed 14 measured band gaps by 0.4 eV on average, nearly always too narrow, and 28 edges of absorption by as much, either way; in 15 alloys, mostly of tetrahedral semiconductors, its bowing was 0.2 eV off on average."}, "notes": ["The distances are means over each shared site's 6 nearest atoms.", "Lu is spread evenly over 2 kinds of site, though real atoms may prefer one.", "The formation energy is relative to hcp Y (ferromagnetic in r²SCAN, unlike the real metal; the moments lower it by about 40 meV per atom), hcp Lu (ferromagnetic in r²SCAN, unlike the real metal; the moments lower it by about 25 meV per atom) and O₂ molecules.", "Coordinates of k are in the reciprocal axes of the conventional cell."], "caution": "Some of these results are doubtful; see the notes after them.", "structure": {"cell": {"a": 10.515}, "sites": [[{"Y": 0.625, "Lu": 0.375}, "8a", 0, 0, 0], [{"Y": 0.625, "Lu": 0.375}, "24d", 0.2826, 0, 0.25], ["O", "48e", 0.0981, 0.1412, 0.6299]], "relaxed_in": "r²SCAN", "starting_structure": "one between the relaxed Y2O3 and Lu2O3, both begun in the structure of Y2O3, which is a measured one from the Crystallography Open Database"}, "values": {"band_gap_eV": 5.53, "band_gap_with_spin_orbit_eV": 5.37, "gap_type": null, "valence_top_at": "near k = (0.53, 0, 0)", "conduction_bottom_at": "Γ", "least_direct_gap_eV": 5.56, "bowing_at_this_x_eV": 0.14, "bowing_with_spin_orbit_eV": 0.55, "end_members_gaps_in_this_structure_eV": {"Y2O3": 5.65, "Lu2O3": 5.36}, "mixing_energy_meV_per_atom": 2.7, "interaction_parameter_eV_per_shared_site": 0.029, "formation_energy_eV_per_atom": -3.864, "density_g_per_cm3": 6.63, "volume_Å3_per_atom": 14.53, "volume_above_vegards_law_percent": 0.0, "mean_nearest_neighbour_distances_Å": {"Y–O": 2.28, "Lu–O": 2.24}}, "ground_state": {"method": "r²SCAN", "program": "dft", "energy_above_hull_meV_per_atom": 3}, "notes_on_the_results": {"notes": ["The direct and indirect gaps are too close to tell which is the smaller.", "The gap with spin–orbit coupling is HSE06's, less the 0.16 eV that the coupling takes from r²SCAN's gap in this cell.", "The structure is the supercell's average, in Y2O3's symmetry, and the atoms lie up to 0.07 Å from its sites. A learned potential took the relaxation's first steps, and DFT finished it.", "Another structure of this formula, one built by analogy in space group I2_12_12_1, lies 1 meV per atom above the crystal, which counts as a tie, and has nearly the same volume."]}, "run_times": {"this_property": ["The learned potential PET-MAD, first guess at the structure, which DFT may not use, 2 runs (40 atoms): 11 to 13 s each on 4 vCPUs.", "r²SCAN single point, 5 runs (40 atoms): from 15 s (4×4×4 k-mesh) to 1.7 min (3×3×3 k-mesh, spin-polarised) on 4 vCPUs, summing to 4.0 min.", "r²SCAN single point (40 atoms, 5×5×5 k-mesh): 18 s on 16 vCPUs (AMD EPYC).", "r²SCAN relaxation, 3 runs: from 12 s (40 atoms, 3×3×3 k-mesh, 4 steps) to 8.6 min (120 atoms, 2×2×2 k-mesh, 4 steps) on 16 vCPUs (AMD EPYC), summing to 10 min.", "r²SCAN single point with band energies, 2 runs (40 atoms, 3×3×3 k-mesh): 2 s (bands at 12 k-points) and 3 s (bands at 26 k-points) on one H100 GPU.", "r²SCAN single point with band energies, 2 runs: 30 s (40 atoms, 3×3×3 k-mesh, bands at 25 k-points) and 6.1 min (120 atoms, 1 k-point, bands at 14 k-points) on 16 vCPUs (AMD EPYC).", "r²SCAN single point with band energies, 3 runs (40 atoms): from 17 s (3 k-points, bands at 3 k-points) to 47 s (3×3×3 k-mesh, bands at 2 k-points) on 4 vCPUs (Intel Xeon), summing to 92 s.", "The learned potential PET-MAD, relaxations of the shaken end members, with the choice of their supercell (120 atoms): 38 s on 4 vCPUs (Intel Xeon).", "HSE06 single point with band energies, 3 runs (40 atoms, bands at 3 k-points): from 2.7 min to 4.3 min (both of those: 3 k-points) on 16 vCPUs, summing to 9.9 min.", "HSE06 single point with band energies (40 atoms, 3×3×3 k-mesh, bands at 3 k-points): 1.9 min on 32 vCPUs (AMD EPYC).", "icet and the learned potential PET-MAD, search for a special quasirandom structure, and its relaxation to start DFT from (120 atoms): 60 s on 4 vCPUs (Intel Xeon).", "r²SCAN+SOC single point with band energies, 3 runs: from 1.8 min (40 atoms, 3 k-points, bands at 3 k-points) to 72 min (120 atoms, 1 k-point, bands at 2 k-points) on 16 vCPUs, summing to 76 min.", "HSE06 single point with unfolded bands (120 atoms, 1 k-point, bands at 3 k-points): 32 min on 16 vCPUs (AMD EPYC).", "Together these used 38 vCPU-hours and 5 s of an H100.", "Its runs, timed or not, include those on its pure end members."]}}